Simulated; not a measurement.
{"formula": "KFeP", "space_group": "P4/nmm", "property": "Mössbauer parameters", "of": {"nucleus": "57Fe"}, "method": {"name": "r²SCAN+rVV10", "program": "dft", "known_error": ""}, "notes": ["The parameters are for atoms at rest. Velocities are for the γ ray of 14.41 keV. The splitting has the sign of eQVzz, for the excited level's tabulated quadrupole moment Q of +160 mb (Stone, IAEA, INDC(NDS)-0833, 2021).", "The isomer shift is against α-iron, at room temperature, from the density at the nucleus by a straight line that is fitted to the measured shifts of 37 sites. A negative field opposes the moment. The field's orbital and dipolar parts are left out. It isn't given as a value for a metal that is under two thirds Fe or has a platinum metal, since in our tests it was 8 to 20 T too small in FeNi, FePt and FeRh, so a small one can even have the wrong sign.", "The gradients are those of the magnetic state, whose order, uneven filling of the orbitals or slight distortion can give a site a gradient or an asymmetry that the structure's symmetry forbids.", "The remaining notes are on the crystal's structure and ground state.", "In square sheets of Fe in tetrahedra, r²SCAN gives moments that are too large, and often a gap. Real crystals with such sheets are mostly metals, with smaller moments or, as in FeSe and LiFeAs, no magnetic order.", "r²SCAN+rVV10 can give a metal moments that are too large, or that the real one lacks, and can choose the wrong order."], "caution": "The crystal's structure or ground state is in some doubt; see the notes after the results.", "structure": {"origin_choice": 2, "cell": {"a": 3.837, "c": 10.659}, "sites": [["K", "2c", 0.25, 0.25, 0.2884], ["Fe", "2a", 0.75, 0.25, 0], ["P", "2c", 0.25, 0.25, 0.8798]], "relaxed_in": "r²SCAN+rVV10", "starting_structure": "a calculated one, made by putting other elements into a structure from the Materials Project or the Crystallography Open Database and relaxing it with the learned potential PET-OMat"}, "values": {"sites": {"Fe": {"isomer_shift_mm_per_s": 0.24, "quadrupole_splitting_mm_per_s": 0.53, "Vzz_1e21_V_per_m2": 3.16, "asymmetry": 0.08, "Vzz_axis": "at 85° to its shortest bond (to P)", "contact_hyperfine_field_T": null, "spin_moment_in_atomic_sphere_μB": 2.59}}}, "ground_state": {"method": "r²SCAN+rVV10", "program": "dft", "energy_above_hull_meV_per_atom": 0, "magnetic_order": "antiferromagnetic"}, "notes_on_the_results": {"notes": ["At Fe the calculation gives a contact hyperfine field of −7.7 T.", "By Löwdin's projections, Fe's d orbitals hold 6.73 electrons, and dxy + dx²−y² − (dxz + dyz)/2 − dz² is +0.06, with z along the axis of Vzz. These counts move charge from anions to cations, so they compare only between sites with like neighbours, and to about 0.03 electron. A positive imbalance makes Vzz more positive, but uneven p orbitals, which aren't counted, often outweigh it.", "The remaining notes are on the crystal's structure and ground state.", "In its magnetic order, a distortion strains the crystal by up to 1.6% and shifts atoms by up to 0.03 Å, which is averaged out in the structure that is given."]}, "run_times": {"this_property": ["r²SCAN+rVV10 single point with electric field gradients, 2 runs (24 atoms, spin-polarised): 86 s (168 k-points) and 1.9 min (288 k-points) on 16 vCPUs (Intel Xeon).", "r²SCAN+rVV10 single point (24 atoms, 168 k-points, spin-polarised): 90 s on 16 vCPUs (Intel Xeon).", "Together these used 77 vCPU-minutes."]}}